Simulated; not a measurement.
{"formula": "HfTi3Fe4", "space_group": "P4/mmm", "property": "Mössbauer parameters", "of": {"nucleus": "57Fe"}, "method": {"name": "r²SCAN", "program": "dft", "known_error": "In our tests its isomer shifts missed 37 measured ones by 0.07 mm/s on average, and its splittings were typically a quarter off, but far more in FeSi, FeP and FeSe and where d orbitals are nearly degenerate."}, "notes": ["The parameters are for atoms at rest. Velocities are for the γ ray of 14.41 keV. The splitting has the sign of eQVzz, for the excited level's tabulated quadrupole moment Q of +160 mb (Stone, IAEA, INDC(NDS)-0833, 2021).", "The isomer shift is against α-iron, at room temperature, from the density at the nucleus by a straight line that is fitted to the measured shifts of 37 sites.", "Spin–orbit coupling is left out, which can move the gradients at and beside Hf. In our tests it moved some heavy elements' by next to nothing, and Bi's in Bi₂Se₃ by over half.", "The remaining notes are on the crystal's structure and ground state.", "r²SCAN puts the magnetic metals Cr, Fe and Co too low in energy beside many of their compounds, so one that has been made can seem unstable, most of all where that element is among its competing phases."], "structure": {"cell": {"a": 4.225, "c": 5.978}, "sites": [["Hf", "1a", 0, 0, 0], ["Ti", "1b", 0, 0, 0.5], ["Ti", "1c", 0.5, 0.5, 0], ["Ti", "1d", 0.5, 0.5, 0.5], ["Fe", "4i", 0, 0.5, 0.2576]], "relaxed_in": "r²SCAN", "starting_structure": "a calculated one from the Alexandria database"}, "values": {"sites": {"Fe": {"isomer_shift_mm_per_s": -0.24, "quadrupole_splitting_mm_per_s": -0.01, "Vzz_1e21_V_per_m2": -0.044, "asymmetry": 0.62, "Vzz_axis": "at right angles to c"}}}, "ground_state": {"method": "r²SCAN", "program": "dft", "energy_above_hull_meV_per_atom": 47, "magnetic_order": "none"}, "notes_on_the_results": {"notes": ["By Löwdin's projections, Fe's d orbitals hold 6.99 electrons, and dxy + dx²−y² − (dxz + dyz)/2 − dz² is +0.02, with z along the axis of Vzz. These counts move charge from anions to cations, so they compare only between sites with like neighbours, and to about 0.03 electron. A positive imbalance makes Vzz more positive, but uneven p orbitals, which aren't counted, often outweigh it."]}, "run_times": {"this_property": ["r²SCAN single point with electric field gradients (8 atoms, 3,600 k-points): 19 s on 16 vCPUs (AMD EPYC).", "r²SCAN single point with electric field gradients (8 atoms, 1,694 k-points): 35 s on 4 vCPUs (AMD EPYC).", "r²SCAN single point (8 atoms, 810 k-points): 27 s on 4 vCPUs (AMD EPYC).", "Together these used 9.2 vCPU-minutes."]}}